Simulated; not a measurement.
{"formula": "CrRh2Cu", "space_group": "Pmmm", "property": "magnetic ground state among collinear orders", "method": {"name": "r²SCAN", "program": "dft", "known_error": "On metals of V to Ni other than oxides and halides in our tests, it told rightly whether a magnet has a net moment or is an antiferromagnet in 82 of 96, made strong magnets' net moments 14% too large on average, and gave moments to 13 of 22 that have no magnetic order. Its competing phases and elements may have used any of our builds. Put on one zero, their energies agreed within 0.13 meV per atom in nine of ten, but about one magnetic run in fifty ended in another state."}, "notes": ["The moments are spins alone, and a site's is that within a sphere whose radius is about 0.4 of its atom's shortest bond.", "r²SCAN puts the magnetic metals Cr, Fe and Co too low in energy beside many of their compounds, so one that has been made can seem unstable, most of all where that element is among its competing phases.", "Plain r²SCAN's moments in the antiferromagnetic metals that we tested were about right where the measured ones are large, but 1 to 2 μB too high where those are about 2 μB or less. Plain r²SCAN also gives moments, small or large, to many metals that have no magnetic order."], "caution": "Some of these results are doubtful; see the notes after them.", "structure": {"cell": {"a": 2.715, "b": 3.553, "c": 5.413}, "sites": [["Cr", "1a", 0, 0, 0], ["Rh", "2t", 0.5, 0.5, 0.2512], ["Cu", "1c", 0, 0, 0.5]], "relaxed_in": "r²SCAN", "starting_structure": "a calculated one from the Alexandria database"}, "values": {"magnetic_order": "antiferromagnetic", "kind_of_order_is_decided_in_this_method": true, "net_moment_μB_per_formula_unit": 0.0, "site_moments_μB": {"Cr": [2.58, -2.58], "Cu": [0.05, -0.05]}, "list_of_orders": [{"order": "the ground state's order (spins opposed in all of the Cr–Cr pairs at 2.75 Å, all at 3.46 Å and none at 5.47 Å)", "energy_meV_per_magnetic_atom": -98}, {"order": "spins opposed in all of the Cr–Cr pairs at 2.75 Å, none at 3.46 Å and all at 5.47 Å", "energy_meV_per_magnetic_atom": -98}, {"order": "spins opposed in half of the Cr–Cr pairs at 2.75 Å, all at 3.46 Å and none at 5.47 Å", "energy_meV_per_magnetic_atom": -86}, {"order": "spins opposed in none of the Cr–Cr pairs at 2.75 Å, all at 3.46 Å and none at 5.47 Å", "energy_meV_per_magnetic_atom": -84}, {"order": "parallel spins", "energy_meV_per_magnetic_atom": 0}]}, "ground_state": {"method": "r²SCAN", "program": "dft", "energy_above_hull_meV_per_atom": 51}, "notes_on_the_results": {"notes": ["By their coarse meshes of k-points, the list's energies can be several meV off.", "Spins are opposed in all of the Cr–Cr pairs at 2.71 Å and in all at 3.55 Å. The spins form alternating (110) layers, 2.2 Å apart.", "This is the lowest state found from ten collinear starts. The list's distances and energies, per Cr, are from rougher runs with fewer k-points, on the structure relaxed from parallel spins. With the two compared states relaxed and with the full k-points, this state lies 111 meV per Cr below parallel spins. The list leaves out further states, from −81 up."]}}